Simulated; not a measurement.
{"formula": "Ga8SbAs7", "space_group": "F-43m", "property": "a calculation that gave no result", "of": {"calculation": "a search for hops in a learned potential", "settings": {"ion": "As", "by": "interstitial"}}, "method": {"name": "a search for hops in a learned potential, for the crystal as relaxed in r²SCAN", "program": "UPET 0.3.1, and the DFT code"}, "notes": ["The remaining notes are on the crystal's structure and ground state.", "With spin–orbit coupling a gap in r²SCAN is usually too narrow, so it needn't be nearer the real one than the gap without."], "caution": "Some of these results are doubtful; see the notes after them.", "structure": {"cell": {"a": 11.455}, "sites": [["Ga", "16e", 0.1295, 0.1295, 0.1295], ["Ga", "16e", 0.6247, 0.6247, 0.6247], ["Sb", "4a", 0, 0, 0], ["As", "4b", 0.5, 0.5, 0.5], ["As", "24g", 0.0001, 0.25, 0.25]], "relaxed_in": "r²SCAN", "starting_structure": "an ordered model of a disordered alloy, made by putting other elements into a structure from the Materials Project or the Crystallography Open Database and relaxing it with the learned potential PET-OMat"}, "ground_state": {"method": "r²SCAN", "program": "dft", "energy_above_hull_meV_per_atom": 18, "magnetic_order": "none"}, "notes_on_the_results": {"notes": ["No barrier is given for interstitial As, since the search in the learned potential failed to reach the saddle of a hop that may decide the barrier, and a second search, in PET-OMat, gave no sound path either. So DFT had no sound path to calculate. The search ran in the learned potential PET-MAD, in a supercell of 64 atoms that repeats every 11.5 Å, with the crystal's lattice held. The interstitial and its saddles were then relaxed again in a cell of 256 atoms (19.8 Å), whose energies are given. The potential has no notion of charge. The interstitial can rest in several forms. Form A is a pair of As atoms 2.34 Å apart that share one As2 site. Form B, which is 0.04 eV higher, is a pair of As atoms 2.37 Å apart that share one As1 site. Form C, which is 0.01 eV higher, is at (0.18, 0.68, 0.23), with 1 Ga at 2.29 Å and 2 As at 2.44 Å. Form D, which is 0.05 eV higher, is at (0.23, 0.57, 0.07), with 1 Ga at 2.29 Å and 2 As at 2.45 Å. Energies are counted from the interstitial's lowest form. The interstitial's lowest hops are one from form C to form D, of 1.77 Å along ⟨110⟩, with its saddle at 0.13 eV (0.32 in the smaller cell); one from form D to form D, of 2.55 Å along ⟨110⟩, at 0.15 eV (0.32 in the smaller cell); one from form A to form A, of 1.86 Å along ⟨110⟩, at 0.19 eV; one from form A to form A, of 1.63 Å along ⟨110⟩, at 0.20 eV; one from form A to form A, in which 2 atoms move together, by 1.93 and 1.64 Å, at 0.20 eV. Of 39 candidate hops, 13 were followed to a saddle. As the potential relaxes them, without DFT, the hops that it followed to a saddle cross the crystal in all three directions at 0.39 eV, which is at best an upper limit. That figure doesn't count as a value. Halfway along, and roughly relaxed by the potential in the smaller cell, 3 hops whose saddles weren't reached lie at 0.09 eV, 0.15 eV and 0.23 eV. The search broke down there, so that is no result. Their bands had their highest images at 2.80 eV, 7.01 eV and 3.41 eV when given up, which is no result either. The search was then repeated with PET-OMat as the potential. As the potential relaxes them, without DFT, the hops that it followed to a saddle cross the crystal in all three directions at 0.28 eV, which is at best an upper limit. That figure doesn't count as a value. Halfway along, and roughly relaxed by the potential in the smaller cell, one hop whose saddle wasn't reached lies at 0.10 eV. The search broke down there, so that is no result. Its band had its highest image at 8.01 eV when given up, which is no result either. Every barrier, place, length and energy here, but the perfect crystal's, comes from structures that the learned potential relaxed and DFT didn't. Fixed settings of the search for hops, unless a run says otherwise: BFGS relaxes the defect's forms to 0.015 eV/Å or for 150 steps, whichever comes first. A band starts with 5 to 9 images between its ends, and has springs of 1 eV/Å² and the improved tangent. FIRE moves it to 0.3 eV/Å or for 25 steps, and then, with its top image climbing and looser limits for the others, to 0.04 eV/Å or for 80 steps. A band that passes a resting place is split there. A top image that hasn't settled is then moved on its own, by BFGS. A hop is given up if its ends relax to other places, if over 0.12 eV/Å is left on its top image, or if an atom jumps over 2.2 Å between images. In a larger cell BFGS relaxes each form and saddle to 0.01 eV/Å or for 110 steps, with a saddle kept from moving along its band. Any band still running 120 minutes into the search is stopped, and so is any relaxation at 180 minutes. Within one search, any second potential only recalculates the energies, with no atom moved, and its figures aren't given here.", "In hindsight, the atoms don't move in step in the hop whose moves are 1.93 and 1.64 Å, though they're said to move together. At the top of its path, at least one of them has under a third of the fastest one's pace, for the length of its move.", "The remaining notes are on the crystal's structure and ground state.", "Without spin–orbit coupling, a narrow gap in r²SCAN of a compound of Sb, Te, Hg or Tl can be too wide as well as too narrow."]}, "run_times": {"this_calculation": ["The learned potential PET-MAD, relaxations and nudged elastic bands for an interstitial's hops (65 atoms, at least 13 paths, minima and saddles relaxed again with 257 atoms): 37 min on 16 vCPUs (Intel Xeon).", "The learned potential PET-OMat, relaxations and nudged elastic bands for an interstitial's hops (65 atoms, at least 11 paths, minima and saddles relaxed again with 257 atoms): 14 min on 16 vCPUs (Intel Xeon).", "Together these used 14 vCPU-hours."]}}